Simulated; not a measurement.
{"formula": "Ti2Co3Sn2", "space_group": "R3m", "property": "magnetic ground state among collinear orders", "method": {"name": "r²SCAN", "program": "dft", "known_error": "On metals of V to Ni other than oxides and halides in our tests, it told rightly whether a magnet has a net moment or is an antiferromagnet in 82 of 96, made strong magnets' net moments 14% too large on average, and gave moments to 13 of 22 that have no magnetic order. Its competing phases and elements may have used any of our builds. Put on one zero, their energies agreed within 0.13 meV per atom in nine of ten, but about one magnetic run in fifty ended in another state."}, "notes": ["The moments are spins alone, and a site's is that within a sphere whose radius is about 0.4 of its atom's shortest bond.", "A label such as Ti1 counts that element's sites, in the structure's order.", "The values with spin–orbit coupling rest on a further run, with no atom moved and the spins started along c. All the others leave it out.", "r²SCAN puts the magnetic metals Cr, Fe and Co too low in energy beside many of their compounds, so one that has been made can seem unstable, most of all where that element is among its competing phases.", "Plain r²SCAN's moments in the antiferromagnetic metals that we tested were about right where the measured ones are large, but 1 to 2 μB too high where those are about 2 μB or less. Plain r²SCAN also gives moments, small or large, to many metals that have no magnetic order."], "caution": "Some of these results are doubtful; see the notes after them.", "structure": {"cell": {"a": 4.23, "c": 20.54}, "sites": [["Ti", "3a", 0, 0, 0], ["Ti", "3a", 0, 0, 0.4931], ["Co", "3a", 0, 0, 0.1241], ["Co", "3a", 0, 0, 0.6189], ["Co", "3a", 0, 0, 0.8717], ["Sn", "3a", 0, 0, 0.2517], ["Sn", "3a", 0, 0, 0.7435]], "relaxed_in": "r²SCAN", "starting_structure": "a calculated one from the Materials Project"}, "values": {"magnetic_order": "antiferromagnetic", "kind_of_order_is_decided_in_this_method": false, "net_moment_μB_per_formula_unit": 0.0, "site_moments_μB": {"Ti1": [0.04, -0.04], "Co1": [0.69, -0.69], "Co2": [0.54, -0.54], "Co3": [1.38, -1.38]}, "with_spin_orbit": {"sizes_of_spin_moments_μB": {"Co": {"from": 0.54, "to": 1.38}}}, "without_it_on_the_same_k_points": {"sizes_of_spin_moments_μB": {"Co": {"from": 0.55, "to": 1.38}}}, "list_of_orders": [{"order": "spins opposed in none of the Co1–Co3 pairs at 2.92 Å and all of the Co1–Co2 pairs at 4.30 Å", "energy_meV_per_magnetic_atom": -0.2}, {"order": "spins opposed in all of the Co1–Co3 pairs at 2.92 Å and all of the Co1–Co2 pairs at 4.30 Å", "energy_meV_per_magnetic_atom": 0}, {"order": "the ground state's order (spins opposed in 1/3 of the Co1–Co3 pairs at 2.92 Å and 2/3 of the Co1–Co2 pairs at 4.30 Å)", "energy_meV_per_magnetic_atom": 1.5}]}, "ground_state": {"method": "r²SCAN", "program": "dft", "energy_above_hull_meV_per_atom": 23}, "notes_on_the_results": {"notes": ["By their coarse meshes of k-points, the list's energies can be several meV off.", "The magnetic order is undecided, since the lowest states are too close to rank with confidence. One of them has a net moment of 1.0 μB per formula unit, and the values are for another. Spins are opposed in 1/3 of the Co2–Co3 pairs at 2.95 Å and in 1/3 of the Co1–Co3 pairs at 2.95 Å.", "This is the lowest state found from 17 collinear starts. The list's distances and energies, per Co, are from rougher runs with fewer k-points, on the structure relaxed from parallel spins. With the two compared states relaxed and with the full k-points, this state lies 1.7 meV per Co below the state that parallel spins led to. The order that is lowest in the list has no final run to set against this one, so the pattern of the opposed spins is in doubt. Some spins of a parallel start turned over by themselves, so there is no relaxed parallel state to compare with. The list leaves out further states, from +5.5 up.", "In its magnetic order, a distortion strains the crystal by up to 0.5% and shifts atoms by up to 0.02 Å, which is averaged out in the structure that is given."]}}